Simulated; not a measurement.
{"formula": "K2DyPuO6", "space_group": "Fm-3m", "property": "magnetic ground state among collinear orders", "method": {"name": "r²SCAN", "program": "our DFT code", "known_error": "On compounds of Ce, Yb and the actinides in our tests, it told rightly whether a magnet has a net moment or is an antiferromagnet in 29 of 41, and gave moments to 30 of 43 that have no magnetic order."}, "notes": ["The moments are spins alone, and a site's is that within a sphere whose radius is about 0.4 of its atom's shortest bond.", "The values with spin–orbit coupling rest on a further run, with no atom moved and the spins started along c. All the others leave it out. That run, and the one without it on the same k-points, are VASP's in r²SCAN, since our DFT code can't add it with our PAW files that hold 4f electrons in the core. VASP's hold them there too. A small change in an actinide's spin doesn't show that the coupling matters little.", "Dy is calculated as trivalent, with its 4f electrons held in the core, so their moment and levels are left out. Its PAW file is pslibrary's, regenerated with an added f projector that was set by agreement with VASP.", "A partly filled 5f shell has several states in r²SCAN, and a calculation can end in one that is up to 0.1 eV per atom above the lowest, with another gap and another ranking of the magnetic orders.", "The moments on plutonium are the spins alone, without the orbital moment, which opposes the spin and is usually as large or larger. The real moments on plutonium, and their order, may be quite different, or they may vanish.", "r²SCAN puts the filled 5f levels of plutonium too high and the empty ones too low, so the real gap may be much wider than r²SCAN's, as it was by 1.5 to 2 eV in our tests of three dioxides.", "With spin–orbit coupling a gap in r²SCAN is usually too narrow, so it needn't be nearer the real one than the gap without.", "The ground state's values with spin–orbit coupling are our DFT code's without it, plus the changes that VASP finds in r²SCAN, since our DFT code can't add it with our PAW files that hold 4f electrons in the core."], "caution": "Some of these results are doubtful; see the notes after them.", "values": {"magnetic_order_without_4f_moments": "antiferromagnetic", "kind_of_order_is_decided_in_this_method": true, "net_moment_without_4f_moments_μB_per_formula_unit": 0.0, "site_moments_without_4f_moments_μB": {"Pu": [1.17, -1.17], "O": [0.06, -0.06]}, "with_spin_orbit": {"sizes_of_spin_moments_without_4f_moments_μB": {"Pu": 1.08}, "net_spin_moment_without_4f_moments_μB_per_formula_unit": 0.1}, "without_it_on_the_same_k_points": {"sizes_of_spin_moments_without_4f_moments_μB": {"Pu": 1.15}, "net_spin_moment_without_4f_moments_μB_per_formula_unit": 0.0}, "list_of_orders": [{"order": "the ground state's order (spins opposed in half of the Pu–Pu pairs at 6.00 Å)", "energy_meV_per_magnetic_atom": -3.5}, {"order": "parallel spins", "energy_meV_per_magnetic_atom": 0}, {"order": "spins opposed in 2/3 of the Pu–Pu pairs at 6.00 Å", "energy_meV_per_magnetic_atom": 0.2}, {"order": "no moments", "energy_meV_per_magnetic_atom": 700}]}, "structure": {"cell": {"a": 8.484}, "sites": [["K", "8c", 0.25, 0.25, 0.25], ["Dy", "4a", 0, 0, 0], ["Pu", "4b", 0.5, 0.5, 0.5], ["O", "24e", 0.2641, 0, 0]], "relaxed_in": "r²SCAN", "starting_structure": "a calculated one from the Alexandria database"}, "ground_state": {"method": "r²SCAN", "program": "our DFT code", "energy_above_hull_meV_per_atom": 0}, "notes_on_the_results": {"notes": ["By their coarse meshes of k-points, the list's energies can be several meV off.", "Spins are opposed in half of the Pu–Pu pairs at 6.00 Å and in all at 8.48 Å. The spins form alternating (111) layers, 4.9 Å apart.", "This is the lowest state found from four collinear starts. The list's distances and energies, per Pu, are from rougher runs with fewer k-points, on the structure relaxed from parallel spins. With the full k-points, and relaxed only where that promised a gain, this state lies 3.5 meV per Pu below parallel spins. Relaxing this order promised next to no gain, so its structure is the one to which the parallel start relaxed. In the list, the state at +700 is a metal.", "The ground state's band edges weren't searched for again with spin–orbit coupling, so its gap with that may be too wide."]}}